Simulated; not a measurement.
{"formula": "BiMnIn2S6", "space_group": "P-1", "property": "magnetic ordering temperature, exchange couplings and magnons", "method": {"name": "r²SCAN fit to collinear orders' energies, with a classical Monte Carlo", "program": "The DFT code and UppASD 6.0.2", "known_error": "On insulators in our tests, it came within a quarter of the measured ordering temperature for 8 of 17, and was mostly too high."}, "notes": ["These values belong to the calculated collinear order, which may well not be the real one, and another order would have others.", "The couplings are from the energies of collinear orders, with the relaxed crystal held. 18 runs were made, in cells of up to 80 atoms. The k-meshes have 12 to 24 points.", "The model leaves out anisotropy, which can hold a collinear order against a small gain.", "The Curie–Weiss temperature is much rougher than an ordering temperature, and can have the wrong sign where couplings compete.", "A coupling's neighbours are the number of such pairs that an atom of its first site has, on average.", "With the same couplings, quantum spins S would have mean-field and Curie–Weiss temperatures (S + 1)/S times as large as these classical ones.", "For Cr, Mn, Fe and Ni, r²SCAN's couplings are about 1.2 to 2.2 times too strong (judging by Alaei et al., arXiv:2504.15764). Classical spins order too low, which partly hides that in the temperature.", "The values leave out spin–orbit coupling.", "The remaining notes are on the crystal's structure and ground state.", "Without spin–orbit coupling, the gap in r²SCAN of a compound of Pb, Bi or Po can be far wider than the real one, as it is in PbTe and Bi₂Te₃.", "r²SCAN can choose the wrong magnetic order, or give one to a crystal that really has none."], "caution": "Some of these results are doubtful; see the notes after them.", "values": {"neel_temperature_K": null, "mean_field_temperature_K": null, "curie_weiss_temperature_K": -11, "model_keeps_the_order": false, "magnon_bandwidth_meV": null, "mean_spins_with_what_they_induce_μB": {"Mn": 4.0}, "chief_couplings": [{"pair": "Mn–Mn", "distance_Å": 6.33, "neighbours": 1, "spins": "parallel", "J_meV": 0.64}, {"pair": "Mn–Mn", "distance_Å": 6.4, "neighbours": 1, "spins": "parallel", "J_meV": -0.48}, {"pair": "Mn–Mn", "distance_Å": 6.56, "neighbours": 1, "spins": "opposed", "J_meV": -1.58}, {"pair": "Mn–Mn", "distance_Å": 6.56, "neighbours": 1, "spins": "parallel", "J_meV": 1.25}, {"pair": "Mn–Mn", "distance_Å": 6.74, "neighbours": 2, "spins": "opposed", "J_meV": -0.62}, {"pair": "Mn–Mn", "distance_Å": 7.06, "neighbours": 1, "spins": "parallel", "J_meV": -1.1}, {"pair": "Mn–Mn", "distance_Å": 7.24, "neighbours": 1, "spins": "opposed", "J_meV": -1.89}, {"pair": "Mn–Mn", "distance_Å": 7.68, "neighbours": 1, "spins": "opposed", "J_meV": 2.84}, {"pair": "Mn–Mn", "distance_Å": 8.8, "neighbours": 2, "spins": "opposed", "J_meV": -0.6}]}, "structure": {"cell": {"a": 6.741, "b": 8.269, "c": 8.802, "alpha": 87.78, "beta": 81.29, "gamma": 83.08}, "sites": [["Bi", "2i", 0.2454, 0.0947, 0.403], ["Mn", "2i", 0.2494, 0.7383, 0.7705], ["In", "2i", 0.2073, 0.5875, 0.2599], ["In", "2i", 0.2909, 0.2312, 0.9151], ["S", "2i", 0.0739, 0.1247, 0.138], ["S", "2i", 0.1347, 0.4699, 0.7799], ["S", "2i", 0.1376, 0.7724, 0.4841], ["S", "2i", 0.3448, 0.0137, 0.7135], ["S", "2i", 0.3679, 0.7333, 0.0347], ["S", "2i", 0.4336, 0.3695, 0.3651]], "relaxed_in": "r²SCAN", "starting_structure": "a calculated one from the Alexandria database"}, "ground_state": {"method": "r²SCAN", "program": "dft", "energy_above_hull_meV_per_atom": 94, "magnetic_order": "antiferromagnetic"}, "notes_on_the_results": {"notes": ["They are fitted to E = −Σ J e·e over pairs of unit vectors, so a positive J favours parallel spins. There are 11 couplings, out to 8.8 Å, which take in those of longer bonds. Of the couplings, 2 are too small to tell from none, and taken as none. The fit misses the energies by 0.35 meV per spin, where those energies span 9.7 meV per spin. So large a misfit could hide weak couplings that matter, so the results are rough. One of the orders lies 3.1 meV per spin below the calculated order.", "All of one atom's couplings add up to: Mn +3.39 meV. In such a sum each counts as positive where it favours this order. In the model, parallel spins lie 3.1 meV per spin above this order, with the structure held.", "Cooled in UppASD, the model ends in another collinear order, 3.2 meV per spin below this order. That gain is 65.2% of the cooled state's energy. In that state the Mn–Mn pairs at 6.74 Å that are opposed in this order have a mean cosine of +1.00, and the Mn–Mn pairs at 7.68 Å that are opposed in this order have a mean cosine of +1.00.", "In a classical Monte Carlo (UppASD) the cooled state orders at 26 K, against 38 K in mean field. Since that state isn't the collinear order that was calculated, neither of its temperatures is given as a value.", "The remaining notes are on the crystal's structure and ground state.", "The crystal's relaxation began in space group C2/c with 20 atoms in the primitive cell, and didn't keep that symmetry.", "The ground state's band edges weren't searched for again with spin–orbit coupling, so its gap with that may be too wide."]}, "run_times": {"this_property": ["r²SCAN single point, 18 runs (spin-polarised): from 17 s (40 atoms, 24 k-points) to 80 s (80 atoms, 12 k-points) on 16 vCPUs, summing to 13 min.", "UppASD, classical Heisenberg Monte Carlo temperature scan with the model's ground state (4 spins and 22 couplings per cell, supercells of some thousands of spins): 20 s on 16 vCPUs (Intel Xeon).", "Together these used 3.6 vCPU-hours."]}}